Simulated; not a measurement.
{"formula": "Ba2ScRuO6", "space_group": "Fm-3m", "property": "electronic permittivity and Born charges", "method": {"name": "HSE06 perturbation theory, with the ions held, on the structure from r²SCAN, in its magnetic order and averaged over that order's domains", "program": "dft", "known_error": "In our tests of HSE06 on 15 magnetic insulators, beside four in which it gave no value or didn't finish, the electronic permittivity was typically 6% from the measured one, and no crystal's mean error was much over 10%, except in two compounds of Eu, whose values were 20 and 51% too high, but no tested crystal had a moment on a 4d or 5d metal."}, "notes": ["The indices and the reflectance, at normal incidence, hold well below the gap and above the vibrations, and the polarisability is by Clausius and Mossotti's relation.", "Tensors have x along a and y in the plane of a and b, and a Born tensor is that of the atom at its site's listed position, with a row for each direction of the field.", "The structure's stability wasn't tested in HSE06.", "The remaining notes are on the crystal's structure and ground state.", "r²SCAN can choose the wrong magnetic order, or give one to a crystal that really has none."], "caution": "Some of these results are doubtful; see the notes after them.", "values": {"electronic_permittivity": 5.43, "refractive_index": 2.33, "principal_refractive_indices": [2.331, 2.331, 2.331], "birefringence": 0.0, "reflectance_below_the_gap": 0.16, "electronic_polarisability_Å3_per_formula_unit": 19.2, "electronic_permittivity_tensor": [[5.43, 0, 0], [0, 5.43, 0], [0, 0, 5.43]], "born_charges_e": [{"site": "Ba", "mean": 2.73}, {"site": "Sc", "mean": 5.78}, {"site": "Ru", "mean": 6.21}, {"site": "O", "mean": -2.91, "tensor": [[-4.99, 0, 0], [0, -1.87, 0], [0, 0, -1.87]]}]}, "structure": {"cell": {"a": 8.138}, "sites": [["Ba", "8c", 0.25, 0.25, 0.25], ["Sc", "4a", 0, 0, 0], ["Ru", "4b", 0.5, 0.5, 0.5], ["O", "24e", 0.2587, 0, 0]], "relaxed_in": "r²SCAN", "starting_structure": "a calculated one from the Alexandria database"}, "ground_state": {"method": "r²SCAN", "program": "dft", "energy_above_hull_meV_per_atom": 0, "magnetic_order": "antiferromagnetic"}, "notes_on_the_results": {"notes": ["Where the gap without exact exchange is narrow or closed, as it is here, HSE06's electronic permittivity can be far off.", "The remaining notes are on the crystal's structure and ground state.", "Without a U, the gap in r²SCAN of a compound with moments on an open d shell can be several times too narrow.", "The ground state leaves out spin–orbit coupling, which is strong on Ru, and can change or remove the moments, and with them the order and any gap."]}, "run_times": {"this_property": ["HSE06 single point (20 atoms, 36 k-points, spin-polarised): 18 s on 16 vCPUs (AMD EPYC).", "HSE06 DFPT permittivity and Born charges with their ground state (20 atoms, 36 k-points, further k-points of its own for the field's response, spin-polarised): 3.4 min on 32 vCPUs (AMD EPYC).", "Together these used 1.9 vCPU-hours."]}}